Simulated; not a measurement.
{"property": "core-level binding energies and their shifts (XPS)", "surface": "bare Si₀.₅Ge₀.₅(100), with buckled dimers (p(2×2))", "species": "Mo(CO)6 (hexacarbonylmolybdenum), after a reaction on the surface. It is split into C5MoO5 (bonded to the surface's Ge and Si) and CO (bonded to the surface's Si). Within the adsorbate 1 Mo–C bond opened.", "structure_from": "r²SCAN+rVV10 in our DFT code relaxed it, after a search with a learned potential. That search was for the whole adsorbate and met this product on the way, so other products may lie lower, and the barrier to it wasn't calculated. In that functional it lies at -1.61 eV from the clean slab and the free adsorbate.", "series": ["Core levels of the products of the adsorption of compounds of Mo on bare Si₀.₅Ge₀.₅(100), with buckled dimers (p(2×2)), changing the ligands", "Core levels of the products of the adsorption of Mo(CO)6 on the bare (100) faces of group IV, changing the crystal", "Core levels of the products of the adsorption of Mo(CO)6 on Si₀.₅Ge₀.₅(100), changing how the surface is ended"], "slab": "The slab was cut from the bulk crystal, with 7 atomic layers and an H-capped back. The lowest 2 layers and their H are held. Here its cell has 28 Si, 28 Ge, 16 H, Mo, 6 C and 6 O in all, on 1.22 nm², which makes 0.82 of the added species per nm². The alloy is one random arrangement, with each layer half Ge and every dimer Si–Ge, whereas Ge gathers at a real face.", "definition": "A binding energy is the energy that takes one electron out of that atom's core shell, with the other electrons relaxed and the nuclei held, as in the main line of an X-ray photoelectron spectrum (XPS). It counts from the clean face's vacuum level, with the substrate's own lines held where they are on the clean face, as spectra are aligned in practice. A measured spectrum counts from the sample's Fermi level, and so lies several eV lower, so it's the distances between the lines here, the substrate's included, that compare with one. A shift is this line less the other, so that a positive one is a higher binding energy. Its initial-state part is the change in the depth of the shell's Kohn–Sham level without a hole, and its final-state part is the rest, which is negative where the hole is better screened. Satellites, multiplets and vibrations are left out.", "method": "Plane-wave PAW DFT in VASP 6.6.1, in r²SCAN, HSE06 and PBEsol, all on that one structure, with a cutoff of 450 eV, real-space projectors, Gaussian smearing of 0.05 eV, a shifted 2×2 mesh, and the Coulomb kernel cut off across the vacuum. The PAW files are Si_GW, Ge_d, H, Mo_sv, C and O. Each energy is the difference of two self-consistent total energies, with and without the hole (ΔSCF). The hole is spherical and has no spin, and the rest of the core is frozen. The runs have no spin. The electron leaves the slab. Our own classical correction turns the thin slab, with a hole in every cell, into a thick solid with one hole. It treats the hole as a charge in a layered dielectric (after Komsa and Pasquarello, Phys. Rev. Lett. 110, 095505, 2013), whose permittivity is the slab's own answer to a field in r²SCAN. With a hole the bands' fillings are held, with few or no empty bands, so VASP's warnings of too few bands and of their order are expected. The energy is minimised until a step gains under 3 meV, or for at most 16 steps (twice, if those still gain over 30), in PBEsol from the ground state's orbitals, and then in each other functional from the last one's. That aims at the state which grows out of the ground state, though where the hole pulls an empty level down, electrons can drift into it. Ge's 3d shell is in the valence, so a hole in its 3p shell stands in for one in 3d. HSE06 took one point of that mesh, plus r²SCAN's change from there to the whole mesh. Charges are Bader's, from critic2, and count the hole's own. They're only a rough guide to a shift, since a hole makes its atom's basin swell, and the border between two atoms of one element moves easily. So a species' gain of Bader electrons overstates what the hole draws from the slab, most of all where its atom is bonded to the surface. A bond here is a distance within about 0.4 Å of the sum of two covalent radii.", "scale": "", "known_errors": "Our lab check was on bare and ended faces of Si, Ge, diamond and SiC, small organic molecules on Si and Ge, and bare III–V faces. r²SCAN missed 31 measured shifts between two lines of one element in one sample by 0.12 eV on average, or 25% of their mean size (HSE06 by 0.12 eV and PBEsol by 0.14 eV), and by 0.6 at most, and had the right sign in 24 of the 25 of 0.2 eV or more. It missed 6 distances between lines of unlike elements by 0.17 eV on average, or 0.06% (HSE06 by 0.16 eV and PBEsol by 0.24 eV), and by 0.3 at most. In a change of those from one species or surface to another it missed by 0.23 eV, or 25% of the changes' mean size. That met our own marks. It had no case like this one, with such a species on this sort of substrate, so these values' errors may be larger. A transition metal's own line in a compound is less sure: r²SCAN missed 6 measured shifts of Ti, Cr, Fe and Co between gases by 0.45 eV on average, or 18% (HSE06 by 0.30 eV). The scale of Mo is set in a metallic crystal, and carries over to other materials less well. On such scales r²SCAN's binding energies of gases were off from measurements by -0.1 to +0.1 eV for Sn, -1.2 to -0.3 eV for Ti, -1.1 to -0.3 eV for Cr, +0.3 to +0.4 eV for Fe and +0.2 to +0.9 eV for Co (at most 0.3%), and no other element was tested. A distance between such a line and another element's has that error too, and shifts between like compounds should be surer. On the molecules by which we chose the PAW files, r²SCAN's shifts differed on average from those of all-electron PySCF, whose whole core relaxes, by 0.17 eV for Mo (3%; 4 molecules; 0.04 eV in the final-state part alone), 0.05 eV for C (1%; 10 molecules; 0.03 eV in the final-state part alone), 0.03 eV for O (2%; 8 molecules; 0.05 eV in the final-state part alone), 0.18 eV for Si (7%; 6 molecules; 0.11 eV in the final-state part alone) and 0.04 eV for Ge (1%; 5 molecules; 0.10 eV in the final-state part alone). In tests on a few insulators and semiconductors, a line moved by 0.03 eV on average and 0.16 at most with the holes twice as far apart, at the same coverage (21 holes, in PBEsol); by 0.03 eV on average and 0.10 at most with a thicker slab (9 holes, in PBEsol); by 0.01 eV on average and 0.08 at most with a finer k-mesh (15 holes, in PBEsol); by 0.03 eV on average and 0.13 at most with a cutoff of 600 eV and exact projectors (9 holes, in r²SCAN). Between our thin slabs of one compound, the distance of the substrate's own lines from each other varies by up to about 0.4 eV (0.7 in SrTiO₃). No shift of a surface species from a free molecule was checked against measurements, and such a one also has the error of the face's vacuum level. The lines are for this coverage, and include the field of the species in the other cells. In three PBEsol tests outside metals, a quarter of the coverage moved a line by 0.14 to 0.37 eV, or 14 to 27% of the species' change to the vacuum level. A line also depends on its structure: bonds 0.02 Å shorter moved one molecule's Hf 4f by 0.22 eV.", "substrate": {"about": "Its own lines are of a hole on one atom near the clean slab's middle, which is only 4 Å under its outermost atoms, moved by their initial-state shifts to the mean of that element's atoms there.", "binding_energy_eV": {"Si 2p3/2": {"r²SCAN": 104.21, "HSE06": 104.23, "PBEsol": 104.29}, "Ge 3d5/2": {"r²SCAN": 33.92, "HSE06": 33.94, "PBEsol": 33.93}}, "standard_deviation_of_those_atoms'_levels_in_r²SCAN_eV": {"Si": 0.13, "Ge": 0.08}, "electronic_permittivity_in_the_slab's_middle_in_r²SCAN": 14.0, "change_of_the_vacuum_level_from_the_clean_face's_in_r²SCAN_eV": 0.04}, "lines": [{"line": "Mo 3d5/2", "atom": "Mo1", "which_is": "Mo in C5MoO5, bonded to 5 C, and to Si and Ge of the surface", "atoms_like_it_with_itself": 1, "bond_lengths_ang": {"C": [2.01, 2.03, 2.05, 2.06, 2.06], "surface Si": [2.75], "surface Ge": [2.75]}, "height_over_the_clean_face's_outermost_heavy_atom_ang": 2.0, "binding_energy_eV": {"r²SCAN": 233.23, "HSE06": 233.31, "PBEsol": 233.06}, "shifts": [{"from": "free Mo(CO)6's Mo bonded to 6 C", "eV": {"r²SCAN": -1.61, "HSE06": -1.53, "PBEsol": -1.73}, "initial-state_part_in_r²SCAN_eV": 0.27, "final-state_part_in_r²SCAN_eV": -1.88}], "in_r²SCAN": {"bader_charge_without_and_with_the_hole_e": [1.25, 0.89], "species'_gain_of_bader_electrons_with_the_hole": 0.52, "correction_for_the_hole's_images_already_included_eV": 2.72}}, {"line": "C 1s", "atom": "C2", "which_is": "C in CO, bonded to O, and to Si of the surface", "atoms_like_it_with_itself": 1, "bond_lengths_ang": {"O": [1.14], "surface Si": [1.84]}, "height_over_the_clean_face's_outermost_heavy_atom_ang": 0.8, "doubt": "Its energy was slow to settle, probably as electrons drifted into a level that the hole pulls down. So every functional's value may include some or all of that transfer, and a measured line may be split, or lie higher. ", "binding_energy_eV": {"r²SCAN": 291.58, "HSE06": 292.08, "PBEsol": 291.41}, "shifts": [{"from": "free Mo(CO)6's C bonded to O and Mo", "eV": {"r²SCAN": -1.81, "HSE06": -1.69, "PBEsol": -1.99}, "initial-state_part_in_r²SCAN_eV": 1.07, "final-state_part_in_r²SCAN_eV": -2.88}], "in_r²SCAN": {"bader_charge_without_and_with_the_hole_e": [0.64, 0.02], "species'_gain_of_bader_electrons_with_the_hole": 0.8, "correction_for_the_hole's_images_already_included_eV": 2.38}}, {"line": "O 1s", "atom": "O3", "which_is": "O in CO, bonded to C", "atoms_like_it_with_itself": 1, "bond_lengths_ang": {"C": [1.14]}, "height_over_the_clean_face's_outermost_heavy_atom_ang": 1.7, "doubt": "Its energy was slow to settle, probably as electrons drifted into a level that the hole pulls down. So every functional's value may include some or all of that transfer, and a measured line may be split, or lie higher. ", "binding_energy_eV": {"r²SCAN": 538.31, "HSE06": 538.46, "PBEsol": 538.1}, "shifts": [{"from": "free Mo(CO)6's O bonded to C", "eV": {"r²SCAN": -1.47, "HSE06": -1.34, "PBEsol": -1.69}, "initial-state_part_in_r²SCAN_eV": 1.04, "final-state_part_in_r²SCAN_eV": -2.51}], "in_r²SCAN": {"bader_charge_without_and_with_the_hole_e": [-1.08, -0.69], "species'_gain_of_bader_electrons_with_the_hole": 0.75, "correction_for_the_hole's_images_already_included_eV": 2.44}}, {"line": "C 1s", "atom": "C4", "which_is": "C in C5MoO5, bonded to O and Mo", "atoms_like_it_with_itself": 5, "bond_lengths_ang": {"O": [1.14], "Mo": [2.06]}, "height_over_the_clean_face's_outermost_heavy_atom_ang": 2.3, "doubt": "Its energy was slow to settle, probably as electrons drifted into a level that the hole pulls down. So every functional's value may include some or all of that transfer, and a measured line may be split, or lie higher. ", "binding_energy_eV": {"r²SCAN": 291.55, "HSE06": 291.96, "PBEsol": 291.5}, "shifts": [{"from": "free Mo(CO)6's C bonded to O and Mo", "eV": {"r²SCAN": -1.84, "HSE06": -1.81, "PBEsol": -1.9}, "initial-state_part_in_r²SCAN_eV": 0.07, "final-state_part_in_r²SCAN_eV": -1.91}], "in_r²SCAN": {"bader_charge_without_and_with_the_hole_e": [0.9, 0.31], "species'_gain_of_bader_electrons_with_the_hole": 0.46, "range_of_the_like_atoms'_initial-state_shifts_from_this_one_eV": [-0.06, 0.1], "correction_for_the_hole's_images_already_included_eV": 2.69}}, {"line": "O 1s", "atom": "O5", "which_is": "O in C5MoO5, bonded to C", "atoms_like_it_with_itself": 5, "bond_lengths_ang": {"C": [1.15]}, "height_over_the_clean_face's_outermost_heavy_atom_ang": 1.9, "doubt": "Its energy was slow to settle, probably as electrons drifted into a level that the hole pulls down. So every functional's value may include some or all of that transfer, and a measured line may be split, or lie higher. ", "binding_energy_eV": {"r²SCAN": 537.91, "HSE06": 537.92, "PBEsol": 537.82}, "shifts": [{"from": "free Mo(CO)6's O bonded to C", "eV": {"r²SCAN": -1.88, "HSE06": -1.87, "PBEsol": -1.98}, "initial-state_part_in_r²SCAN_eV": -0.07, "final-state_part_in_r²SCAN_eV": -1.81}], "in_r²SCAN": {"bader_charge_without_and_with_the_hole_e": [-1.17, -0.71], "species'_gain_of_bader_electrons_with_the_hole": 0.39, "range_of_the_like_atoms'_initial-state_shifts_from_this_one_eV": [-0.12, 0.1], "correction_for_the_hole's_images_already_included_eV": 2.71}}, {"line": "Si 2p3/2", "atom": "Si6", "which_is": "surface Si bonded to 2 Ge and Si, and to Mo of the species", "atoms_like_it_with_itself": 1, "bond_lengths_ang": {"Ge": [2.34, 2.42], "Si": [2.37], "species Mo": [2.75]}, "height_over_the_clean_face's_outermost_heavy_atom_ang": -0.5, "binding_energy_eV": {"r²SCAN": 103.99, "HSE06": 104.03, "PBEsol": 104.13}, "shifts": [{"from": "the substrate's own line", "eV": {"r²SCAN": -0.22, "HSE06": -0.19, "PBEsol": -0.16}, "initial-state_part_in_r²SCAN_eV": -0.07, "final-state_part_in_r²SCAN_eV": -0.15}], "in_r²SCAN": {"bader_charge_without_and_with_the_hole_e": [0.11, -0.79], "correction_for_the_hole's_images_already_included_eV": 2.48}}, {"line": "Ge 3d5/2", "atom": "Ge7", "which_is": "surface Ge bonded to Si and 2 Ge, and to Mo of the species", "atoms_like_it_with_itself": 1, "bond_lengths_ang": {"Si": [2.34], "Ge": [2.44, 2.45], "species Mo": [2.75]}, "height_over_the_clean_face's_outermost_heavy_atom_ang": -0.5, "binding_energy_eV": {"r²SCAN": 33.95, "HSE06": 34.01, "PBEsol": 33.97}, "shifts": [{"from": "the substrate's own line", "eV": {"r²SCAN": 0.03, "HSE06": 0.07, "PBEsol": 0.05}, "initial-state_part_in_r²SCAN_eV": 0.17, "final-state_part_in_r²SCAN_eV": -0.14}], "in_r²SCAN": {"bader_charge_without_and_with_the_hole_e": [-0.15, -0.56], "correction_for_the_hole's_images_already_included_eV": 2.48}}, {"line": "Si 2p3/2", "atom": "Si8", "which_is": "surface Si bonded to 2 Si and Ge, and to C of the species", "atoms_like_it_with_itself": 1, "bond_lengths_ang": {"Si": [2.38, 2.38], "Ge": [2.54], "species C": [1.84]}, "height_over_the_clean_face's_outermost_heavy_atom_ang": -0.7, "binding_energy_eV": {"r²SCAN": 104.88, "HSE06": 104.92, "PBEsol": 104.89}, "shifts": [{"from": "the substrate's own line", "eV": {"r²SCAN": 0.67, "HSE06": 0.7, "PBEsol": 0.6}, "initial-state_part_in_r²SCAN_eV": 0.39, "final-state_part_in_r²SCAN_eV": 0.28}], "in_r²SCAN": {"bader_charge_without_and_with_the_hole_e": [0.3, -0.26], "correction_for_the_hole's_images_already_included_eV": 2.41}}], "agreement_of_the_functionals": {"shifts_whose_sign_they_agree_on": 7, "shifts_whose_sign_they_disagree_on": 0, "other_shifts_within_0.1_eV_of_zero_in_one_or_more": 1, "their_mean_span": "0.16 eV, or 13% of the shifts' mean size"}, "clean_face's_top_atoms'_binding_energies_in_r²SCAN_eV": ["Ge bonded to Si and 2 Ge, 0.0 Å deep: 33.40", "Si bonded to 3 Ge, 0.9 Å deep: 104.36", "Ge bonded to 2 Si and Ge, 0.0 Å deep: 33.38", "Ge bonded to 3 Si, 0.1 Å deep: 33.32", "Si bonded to Si and 2 Ge, 0.9 Å deep: 104.31", "Si bonded to 2 Si and Ge, 0.9 Å deep: 104.28", "Ge bonded to Si and 3 Ge, 1.5 Å deep: 33.81", "Si bonded to Si and 3 Ge, 1.6 Å deep: 104.17"], "structure": {"about": "In Å, with z along the outward normal. The atoms with lines are numbered, and the rest of the species and the slab's nearest atoms follow.", "cell_ang": [[11.067, 0.0, 0.0], [0.0, 11.067, 0.0], [0.0, 0.0, 25.0]], "atoms": ["Mo1 0.00 0.00 0.00", "C2 4.04 -4.14 -1.18", "O3 3.59 -3.61 -0.28", "C4 -2.02 -0.21 0.36", "O5 3.12 0.60 -0.07", "Si6 -0.95 0.79 -2.46", "Ge7 0.71 -0.87 -2.51", "Si8 4.71 -4.93 -2.70", "C 0.25 -2.03 0.08", "O 0.34 -3.17 0.21", "C 0.27 -0.01 1.99", "O 0.45 -0.02 3.12", "O -3.11 -0.20 0.69", "C 2.00 0.38 -0.09", "C -0.52 2.00 0.12", "O -0.90 3.06 0.29", "Si 0.09 2.59 -3.59", "Si 2.73 -5.90 -3.59", "Si 5.65 -2.99 -3.70", "Ge -2.84 -0.34 -3.46", "Ge -0.10 -2.93 -3.52", "Ge 2.72 -0.07 -3.66", "Ge 6.50 -6.56 -1.94", "Si 3.43 2.04 -2.81", "Si 6.86 -4.37 -5.16", "Ge 4.07 -7.11 -5.15", "Ge -3.89 -2.10 -1.99", "Si 1.28 1.23 -5.13", "Ge -1.49 -1.56 -5.11", "Ge 1.72 3.59 -2.02", "Ge 5.55 2.77 -3.50"]}, "run_times": ["the ground state of a slab in VASP, in PBEsol and then r²SCAN, with its answer to a field (85 atoms): 2,580 s on 16 vCPUs (AMD EPYC).", "the ground state of a slab in VASP, in PBEsol and then r²SCAN and then HSE06 (85 atoms): 2,078 s on 16 vCPUs (AMD EPYC).", "a core hole of a slab in VASP, in PBEsol and then r²SCAN, 8 runs (85 atoms): 433 to 812 s each on 16 vCPUs (AMD EPYC).", "a core hole of a slab in VASP, in PBEsol and then r²SCAN and then HSE06, 8 runs (85 atoms): 913 to 2,114 s each on 16 vCPUs (AMD EPYC, Intel Xeon)."]}